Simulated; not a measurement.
{"formula": "KY3Ag2Se6", "space_group": "C2/m", "property": "refractive index and optical absorption", "method": {"name": "r²SCAN+rVV10 by independent particles, moved to HSE06's gap, without excitons, local fields, phonons or spin–orbit coupling", "program": "dft", "known_error": "In our tests on 54 crystals with direct gaps over 1.2 eV, it missed the refractive index measured below the gap by 3% on average, while Abbe numbers were about a quarter too high, and absorption near the edge was often only half the measured."}, "notes": ["The onsets share the error of HSE06's gap. In our tests on 80 compounds of Cu or Ag, HSE06 missed the measured gap by 0.35 eV on average, and was usually too narrow.", "Coordinates of k are in the reciprocal axes of the conventional cell.", "The remaining notes are on the crystal's structure and ground state.", "r²SCAN+rVV10 puts Cu's and Ag's filled d levels too high, so such a compound's gap is typically 0.6 to 1.1 eV too narrow, and can close."], "caution": "Some of these results are doubtful; see the notes after them.", "values": {"refractive_index_at_long_wavelengths": 2.55, "electronic_permittivity": 6.49, "refractive_index_at_589_nm": 2.75, "refractive_index_at_589_nm_by_polarisation": {"at 27° from a": 2.67, "at 42° from c": 2.78, "along b": 2.81}, "birefringence_at_long_wavelengths": 0.106, "birefringence_at_589_nm": 0.146, "abbe_number": null, "onset_of_direct_absorption_at_1_per_μm_eV": 3.0, "onset_above_band_gap_eV": 0.53, "onset_of_direct_absorption_at_10_per_μm_eV": 3.34, "direct_absorption_at_589_nm_per_μm": 0, "efficiency_of_an_ideal_solar_cell_0.5_μm_thick_by_direct_absorption_percent": 4.2}, "structure": {"cell": {"a": 18.871, "b": 4.127, "c": 8.186, "beta": 105}, "sites": [["K", "2a", 0, 0, 0], ["Ag", "4i", 0.3125, 0, 0.6763], ["Y", "2c", 0, 0, 0.5], ["Y", "4i", 0.3294, 0, 0.1828], ["Se", "4i", 0.1601, 0, 0.5622], ["Se", "4i", 0.1741, 0, 0.072], ["Se", "4i", 0.4846, 0, 0.2627]], "relaxed_in": "r²SCAN+rVV10", "starting_structure": "a calculated one from the Alexandria database"}, "ground_state": {"method": "r²SCAN+rVV10", "program": "dft", "energy_above_hull_meV_per_atom": 58, "magnetic_order": "none"}, "notes_on_the_results": {"notes": ["Every transition is moved up by 0.52 eV, which makes the least direct gap 2.83 eV, as in HSE06. The band gap in HSE06 is 2.47 eV, and without phonons nothing is absorbed between the two.", "The transition across r²SCAN+rVV10's least direct gap, at a point near k = (0.83, 0, −0.53), is weak: its Kane energy 2|p|²/m is 0.09 eV, as a mean over polarisations. The first transition at that point whose mean Kane energy is 1 eV or more lies 0.35 eV higher.", "Some polarisation reaches 1 per μm at 2.95 eV, and at 3.08 eV all of them do, a spread of 0.13 eV. The first polarisation lies along b and the last at 48° from c, 90° apart.", "Up to 10 eV, the mean ε₂, smoothed by 0.1 eV, has peaks of 10 at 3.8 eV and 9.5 at 6.5 eV.", "The mean index rises by 0.1989 from 656 to 486 nm, for an Abbe number of 8.8, which doesn't count, since with phonons the crystal would absorb some of that light across its indirect gap.", "Sunlight (AM1.5G) offers 6.6 mA/cm² above the band gap of 2.47 eV, of which a film 500 nm thick on a mirror, with no reflection at its front, absorbs 2.1 by direct transitions. With only the radiative loss of a perfect absorber with that gap, a film's efficiency would be 4.2%. With so indirect a gap a real film also absorbs with a phonon's help, as silicon does, and could be far more efficient."]}, "run_times": {"this_property": ["HSE06 single point with band energies (12 atoms, 36 k-points, bands at 7 k-points): 19 s on 16 vCPUs (AMD EPYC).", "r²SCAN+rVV10 single point with independent-particle optics (12 atoms, 60 k-points, 30-point k-mesh for the optics, 159 bands, k·p interpolation between the k-points): 2.2 min on 4 vCPUs (Intel Xeon).", "r²SCAN+rVV10 single point with independent-particle optics (12 atoms, 60 k-points, 1 k-point for the optics, 37 empty bands): 53 s on 4 vCPUs (Intel Xeon).", "Together these used 17 vCPU-minutes."]}}